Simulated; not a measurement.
{"formula": "InIBr4", "space_group": "C2/c", "property": "orbital make-up of the electronic states", "method": {"name": "r²SCAN+rVV10, with Löwdin's projections of the states", "program": "our DFT code", "known_error": "In our tests on 61 crystals, our DFT code and VASP agreed within 0.05 eV on a centre and 1 point on a share nine times in ten, but another choice of orbitals often changes a share by 10 to 60% of itself, and typically moves a centre by 0.1 eV, or by 0.3 for an early metal's d and 0.7 for a metal's p."}, "notes": ["Our DFT code projects the states on free atoms' orbitals, made orthogonal by Löwdin's method, and our own script averages over energy, so counts and shares are approximate.", "A shell's centre is the mean energy of the middle 80% of its filled states, over all its element's atoms, and its marks are the means around their 10% and 90% points. Its count includes its share of the bonds, so a formally empty shell has one too.", "Energies are from the valence-band top, and states are counted down to −17 eV. A shell may have gaps between its marks, so its centre is a mean and needn't be a level. Weight in a distant band can pull a mark far out, and the centre too.", "The shares of the highest filled and the lowest empty state are means over any states that are degenerate with them. Those within 0.3 eV can differ, since a flatter band nearby can outweigh that state.", "The rest of the states lies in shells that aren't named, such as most elements' outer s, or in no orbital, as between the atoms.", "These states are calculated without spin–orbit coupling, which would split Br 4p, I 5p and In 5p.", "The remaining notes are on the crystal's structure and ground state.", "The gap of a halide in r²SCAN+rVV10 is typically 25 to 35% too narrow, by our tests.", "With spin–orbit coupling a gap in r²SCAN+rVV10 is usually too narrow, so it needn't be nearer the real one than the gap without."], "structure": {"cell": {"a": 8.067, "b": 17.681, "c": 6.705, "beta": 97.66}, "sites": [["In", "4e", 0, 0.0524, 0.25], ["I", "4e", 0, 0.6559, 0.25], ["Br", "8f", 0.1718, 0.165, 0.1002], ["Br", "8f", 0.199, 0.0507, 0.6044]], "relaxed_in": "r²SCAN+rVV10", "starting_structure": "a calculated one from the Alexandria database"}, "values": {"filled_shells": {"In 5s": {"electrons_per_atom": 0.9, "centre_eV": -6.19, "lower_mark_eV": -13.6, "upper_mark_eV": -4.6}, "In 5p": {"electrons_per_atom": 1.5, "centre_eV": null, "lower_mark_eV": null, "upper_mark_eV": -2.4}, "I 5p": {"electrons_per_atom": 4.8, "centre_eV": -1.24, "lower_mark_eV": -4.4, "upper_mark_eV": -0.1}, "Br 4p": {"electrons_per_atom": 5.3, "centre_eV": -2.11, "lower_mark_eV": -4.4, "upper_mark_eV": -0.9}}, "shares_within_0.3_eV_of_the_valence_band_top_percent": {"I 5p": 66, "Br 4p": 33, "the rest": 1}, "shares_within_0.3_eV_of_the_conduction_band_bottom_percent": {"I 5p": 45, "Br 4p": 40, "In 5s": 7, "In 5p": 2, "the rest": 6}, "shares_of_the_highest_filled_state_percent": {"I 5p": 62, "Br 4p": 37}, "shares_of_the_lowest_empty_state_percent": {"I 5p": 40, "Br 4p": 38, "In 5s": 14, "In 5p": 1, "the rest": 7}}, "ground_state": {"method": "r²SCAN+rVV10", "program": "our DFT code", "energy_above_hull_meV_per_atom": 56, "magnetic_order": "none"}, "notes_on_the_results": {"notes": ["Part of In 5p lies far down, among the s bands, which pull its lower mark down to −14.9 eV, and can pull its centre too, which comes out at −6.96 eV, so neither is given as a value."]}, "run_times": {"this_property": ["Our DFT code, r²SCAN+rVV10 single point with density of states (12 atoms, 4×4×4 k-mesh, 576-point k-mesh for the density of states): 69 s on 16 vCPUs (Intel Xeon)."]}}